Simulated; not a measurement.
{"formula": "YZrAl2", "space_group": "Pmmm", "property": "magnetic ground state among collinear orders", "method": {"name": "r²SCAN", "program": "dft", "known_error": "On metals with no moment on V to Ni or in an f shell in our tests, it told rightly whether a magnet has a net moment or is an antiferromagnet in 4 of 7, gave moments to 7 of 18 that have no magnetic order, and made weak magnets' moments several times too large. Its competing phases and elements may have used any of our builds. Put on one zero, their energies agreed within 0.13 meV per atom in nine of ten, but about one magnetic run in fifty ended in another state."}, "notes": ["The moments are spins alone, and a site's is that within a sphere whose radius is about 0.4 of its atom's shortest bond."], "caution": "Some of these results are doubtful; see the notes after them.", "values": {"magnetic_order": "antiferromagnetic", "kind_of_order_is_decided_in_this_method": false, "net_moment_μB_per_formula_unit": 0.0, "site_moments_μB": {"Y": [0.2, -0.2], "Zr": [0.13, -0.13]}, "list_of_orders": [{"order": "the ground state's order (spins opposed in all of the Y–Y pairs at 4.14 Å and none at 6.50 Å)", "energy_meV_per_magnetic_atom": -1.2}, {"order": "parallel spins", "energy_meV_per_magnetic_atom": 0}, {"order": "spins opposed in all of the Y–Y pairs at 4.14 Å and all at 6.50 Å", "energy_meV_per_magnetic_atom": 3.7}, {"order": "no moments", "energy_meV_per_magnetic_atom": 7.3}]}, "structure": {"cell": {"a": 3.157, "b": 4.129, "c": 6.515}, "sites": [["Y", "1a", 0, 0, 0], ["Zr", "1c", 0, 0, 0.5], ["Al", "2t", 0.5, 0.5, 0.2803]], "relaxed_in": "r²SCAN", "starting_structure": "a calculated one from the Alexandria database"}, "ground_state": {"method": "r²SCAN", "program": "dft", "energy_above_hull_meV_per_atom": 93}, "notes_on_the_results": {"notes": ["By their coarse meshes of k-points, the list's energies can be several meV off.", "The magnetic order is undecided, since the lowest states are too close to rank with confidence. One of them has a net moment of 0.6 μB per formula unit, and the values are for another. Spins are parallel out to 3.26 Å, and opposed in all of the Y–Y pairs at 4.13 Å and in all of the Zr–Zr pairs at 4.13 Å. The spins form alternating (010) layers, 4.1 Å apart. DFT often gives a metal weak moments that the real one lacks, so this one's may not be real.", "This is the lowest state found from ten collinear starts. The list's distances and energies, per Y or Zr atom, are from rougher runs with fewer k-points, on the structure relaxed from parallel spins. With the two compared states relaxed and with the full k-points, this state lies 1.4 meV per Y or Zr atom below parallel spins."]}}